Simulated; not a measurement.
{"title": "Selective deposition: a molecule's loss from a full layer of SiMe₃(NMe₂) [(dimethylamino)trimethylsilane] on bare β-Mo₂N(001), by heat", "notation": "A star marks what is bound to the surface. Where an atom or a bond is called the face's, it may be the layer's.", "scope": "Only a few sorts of loss were searched, and “the by-product” is whatever leaves the layer. The molecule's going back as it came isn't among them. What a scission leaves on the metal wasn't followed further.", "series": [{"series": "Selective deposition: a molecule's loss from a layer of SiMe₃(NMe₂) [(dimethylamino)trimethylsilane] on each surface, by heat", "what_changes": "the surface"}, {"series": "Selective deposition: a molecule's loss from a layer of each inhibitor on bare β-Mo₂N(001), by heat", "what_changes": "the inhibitor"}], "method": {"slab": "The slab was cut from the bulk crystal, with 4 atomic layers. The lowest 2 are held at the bulk's places. The best arrangements from annealing with the learned potential PET-MAD-S were at most 0.01 eV lower in DFT. It carries a layer of SiC₅H₁₄N from SiMe₃(NMe₂), held by C–Mo and N–Mo bonds (SiMe₃(NMe₂) → SiC₅H₁₄N* + ½ H₂), with 2 in the cell, or 1.4 per nm². Learned potentials proposed that packing, and it's full by our own criterion. For each sort of loss up to three molecules were tried, from the half that the potential finds better held (or the nearest pairs, for a disulfide), and the easiest is given. A weaker one may go sooner, and the last ones later. For this record DFT relaxed all but the 48 held atoms of the slab's 138 (Mo₆₄Si₂C₁₀H₂₈N₃₄), in a periodic cell of 12.01 by 12.01 Å at 90° (1.44 nm²) that is 27.5 Å high.", "dft": "Plane-wave PAW DFT, with a cutoff of 510 eV (around which the plane waves fade out), a 2×2 mesh of k-points shifted from Γ by 0.5 and 0.5 of a step, Gaussian smearing of 0.2 eV and a dipole correction. Structures were converged on r²SCAN+rVV10's own forces, to 0.03 eV/Å unless a doubt says otherwise, by our optimiser, in which a learned potential only chooses the next point. Each energy is then a single point with a search for lower electronic states, magnetic ones included. That search keeps the slab's magnetic order. The values in optB88-vdW, rev-vdW-DF2 and RPBE are such single points on r²SCAN+rVV10's structures, and not those methods' own minima or saddles. RPBE has no dispersion term, so can put a state that dispersion binds, as it does a large adsorbed molecule, far too high.", "search_for_reactions": "The sorts of reaction were chosen by rule, from the molecule's groups and the face's sites. Each was searched with the potential PET-MAD (PET-MAD-S 1.6, learned from r²SCAN without spin), with D3(BJ) added, from many conformers at a few sites of each kind, by climbing from half-made bonds and by driving them. DFT followed the likeliest paths of the likeliest sorts, going by their tops and by how firmly their products are held. A product is its own path's, and a lower one may lie at another site. A saddle has a negative curvature in DFT, and was followed down on both sides. No barrier was searched for between the layer and a path's own start. A lower path, or another reaction altogether, may exist.", "warnings": "The optimiser's points go through the program's interface for dynamics, which can warn of a trajectory's energy whenever the search jumps to an unrelated structure. A real change of electronic state at a given structure shows against its single point, and is then listed as a doubt.", "states": "All of these are r²SCAN+rVV10's, unless a key names another method. An atom's number is its place in the cell, and a bonded neighbour is any atom within about 1.3 times the sum of the covalent radii, which at a saddle can be a mere contact. Energies count from the surface before the step, with any arriving gas far away. An imaginary wavenumber is from DFT's curvature along a direction that the optimiser's model gave, so its size is a lower limit. Atoms' moments are Hirshfeld's. The dipole is the whole cell's, and is positive where its positive end is on top. Lists of vibrations hold the other atoms still, and so can give a smaller imaginary one. Positions are those of the molecule and the atoms that hold it, with the vacuum along +z."}, "known_errors": ["This method's transition states missed our check against measurements: r²SCAN+rVV10 put 18 of 19, mostly of small molecules on silicon and metals, lower against the gas than experiments do, and was off by 0.38 eV on average (76% of their mean size, or 3.7 decades in a rate at 250 °C), and rev-vdW-DF2 by 0.30 eV (59%). A second check judged r²SCAN+rVV10's mean errors by pass marks that we fixed beforehand. Its measurements are mostly of small molecules, and its desorptions mostly of weakly bound ones, near 200 K. The 55 free-energy barriers to desorption from metals were 22% off, mostly too high, which passes, but is no better than guessing one value for all (rev-vdW-DF2 was 30% off, mostly too low, and misses). Without Au and Ag r²SCAN+rVV10's error is 32%, which would miss. The 31 on bare oxides and graphite were 18% off, which passes (rev-vdW-DF2 was 29% off, and misses). The 20 prefactors of desorption were 1.5 decades off, mostly too high, which only just passes, but is no better than guessing one value for all. The 16 free-energy barriers to a first reaction on metals were 26% off, mostly too low, which misses (rev-vdW-DF2 was 26% off, mostly too low, and misses). The 14 free-energy barriers to a layer's decomposition on metals were 51% off, mostly too high, which misses, and is no better than guessing one value for all (rev-vdW-DF2 was 50% off, and misses). The worst was four times too high, in a perfect layer that left its fragments no free site, and 3 more layers gave no value. The 10 chances that a precursor reacts at a collision were 4.2 decades off, too high in 8, which misses, and is no better than guessing one value for all (rev-vdW-DF2 was 4.0 decades off, too high in 8, and misses). About half of those references are our estimates from the dose that saturates a face, whereas the calculation is for its best site. The 12 chances that H₂ or CH₄ reacts at a collision with a metal were 1.6 decades off, too high in 12, which passes (rev-vdW-DF2 was 1.0 decades off, too high in 10, and passes). The 43 full layers' densities were 27% off, which misses. On metals the outcome was right for 42 of 43 molecules that react on heating, and 18 of 27 that leave whole, which misses. Another 5 of its slowest cases hadn't ended. No rate was checked for a precursor of Mo, Ru or Hf, on a native oxide, or for any precursor on a layer.", "Outside the rates, energies are electronic ones, extrapolated to no smearing, with no zero-point, thermal or entropy terms and no spin–orbit coupling. They hold for this slab and coverage, and the slab's size wasn't varied for this case.", "The layer is one small, perfect patch, and its neighbours' rearranging adds noise to every energy. A molecule beside a gap, a step or an earlier loss may go much sooner. One that has made further bonds to the face or to its neighbours, which this layer leaves out, may go much later.", "These are calculated steps on ideal slabs, and no forecast of whether or where a film grows, even where the methods agree. A rule that we built on such steps called 22 of 50 published cases of selective deposition rightly (44%), where always saying “no selectivity” gets 25.", "The Mo₂N(001) slab isn't in its lowest form. The values here count from the slab as it was prepared, unless they say otherwise."], "doubts": ["Only the scission of one of each molecule's Si–C bonds was searched. Its other bonds may part far sooner.", "Some of these results are doubtful; see the notes after them."], "reactions": [{"sort": "Si–C scission", "equation": "C₅H₁₄NSi* → CH₂* + C₄H₁₂NSi*", "reacting_bonds": {"where_the_path's_search_began": "with the Si brought to a Mo atom bonded to one C and three N, for the first molecule that was tried", "bonds_to_break": ["Si118–C119"], "pairs_that_the_search_drew_together": ["Si118–Mo94"], "bonds_free_to_break_or_stay": ["N131–Mo73"]}, "outcome": "One saddle was found on the path.", "values": [{"quantity": "energy of the highest saddle, from the surface before it", "eV": {"r²SCAN+rVV10": 1.64, "optB88-vdW": 1.59, "rev-vdW-DF2": 1.52, "RPBE": 1.49}, "agreement": "The slab's 3 methods with dispersion agree on the sign, and span 0.12 eV, or 7% of r²SCAN+rVV10's value. RPBE, without dispersion, has the same sign as r²SCAN+rVV10."}, {"quantity": "reaction energy with all the products on the surface, from the surface before it", "eV": {"r²SCAN+rVV10": 1.19, "optB88-vdW": 1.19, "rev-vdW-DF2": 1.13, "RPBE": 1.11}, "agreement": "The slab's 3 methods with dispersion agree on the sign, and span 0.06 eV, or 5% of r²SCAN+rVV10's value. RPBE, without dispersion, has the same sign as r²SCAN+rVV10."}], "notes": ["In optB88-vdW the atoms' moments differ much from r²SCAN+rVV10's in the surface before the step, the saddle and the path's end.", "In rev-vdW-DF2 the atoms' moments differ much from r²SCAN+rVV10's in the surface before the step, the saddle and the path's end.", "In RPBE the atoms' moments differ much from r²SCAN+rVV10's in the surface before the step, the saddle and the path's end."], "states": [{"state": "the path's start", "is": "a minimum", "energy_eV": 0.0, "lengths_Å": {"Si118–C119": 1.83, "Si118–Mo94": 3.53, "N131–Mo73": 2.38}}, {"state": "the saddle", "is": "a saddle", "energy_eV": 1.64, "lengths_Å": {"Si118–C119": 2.03, "Si118–Mo94": 2.69, "N131–Mo73": 2.38}, "imaginary_wavenumber_per_cm": 205, "bonded_neighbours_Å": {"Mo73": "N85 2.17, N82 2.19, N131 2.38, Mo65 2.65, Mo66 2.83", "Mo94": "N57 2.07, N82 2.15, N81 2.21, C119 2.17, Si118 2.69", "Si118": "C122 1.89, C126 1.90, C119 2.03, N131 1.90, Mo94 2.69", "C119": "H121 1.08, H120 1.10, Si118 2.03, Mo94 2.17, Mo77 2.55", "N131": "C132 1.48, C130 1.48, Si118 1.90, Mo73 2.38"}, "bader_charges_e": {"Mo73": 0.84, "Mo94": 1.01, "Si118": 2.62, "C119": -1.02, "N131": -1.38}, "moments_muB": {"cell": 3.39, "Mo73": -0.03, "Mo94": 0.0, "Si118": 0.0, "C119": 0.0, "N131": 0.0}, "work_function_eV": 2.89, "dipole_e_Å": 0.97, "other_bonds_since_the_reactants": "Mo77–C119 formed"}, {"state": "the path's end", "is": "a minimum", "energy_eV": 1.19, "lengths_Å": {"Si118–C119": 2.76, "Si118–Mo94": 2.51, "N131–Mo73": 2.33}, "bonded_neighbours_Å": {"Mo73": "N85 2.13, N82 2.24, N131 2.33, Mo65 2.66, Mo66 2.81", "Mo94": "N57 2.13, N82 2.14, N81 2.24, C119 2.24, Si118 2.51", "Si118": "N131 1.88, C126 1.90, C122 1.90, Mo94 2.51", "C119": "H121 1.08, H120 1.10, Mo77 2.12, Mo94 2.24", "N131": "C132 1.47, C130 1.47, Si118 1.88, Mo73 2.33"}, "bader_charges_e": {"Mo73": 0.84, "Mo94": 1.0, "Si118": 2.04, "C119": -0.62, "N131": -1.4}, "moments_muB": {"cell": 4.01, "Mo73": -0.04, "Mo94": 0.01, "Si118": 0.0, "C119": 0.0, "N131": 0.0}, "work_function_eV": 3.03, "dipole_e_Å": 0.85, "other_bonds_since_the_reactants": "Mo77–C119 formed"}], "vibrations_at_its_top": {"method": "r²SCAN+rVV10, harmonic, with imaginary wavenumbers written as negative", "moving_atoms": "C2H5Si", "zero_point_energy_less_the_reactants_eV": -0.02, "wavenumbers_per_cm": [3212, 3097, 3082, 3005, 2976, 1455, 1452, 1356, 1260, 882, 795, 770, 707, 657, 612, 511, 485, 409, 325, 287, 240, 228, 181, -178]}, "positions_Å": {"the saddle": "N57 1.51 1.50 10.03; Mo65 3.03 0.01 10.30; Mo66 6.00 3.00 10.33; Mo73 4.42 1.42 12.07; Mo77 -1.35 1.56 12.06; N81 0.02 -0.09 12.12; N82 3.00 3.06 12.35; N85 6.04 0.00 12.33; Mo94 1.48 1.56 12.10; Si118 2.05 0.91 14.64; C119 0.36 1.80 13.94; H120 -0.28 1.04 14.42; H121 0.32 2.72 14.49; C122 1.68 -0.93 14.90; C126 1.88 1.63 16.39; C130 4.45 2.32 15.04; N131 3.92 1.11 14.37; C132 4.62 -0.04 14.96", "the path's end": "N57 1.51 1.50 10.06; Mo65 3.03 0.00 10.32; Mo66 5.99 2.99 10.32; Mo73 4.47 1.39 12.06; Mo77 -1.37 1.57 12.03; N81 0.04 -0.12 12.15; N82 3.02 3.07 12.37; N85 6.07 -0.01 12.28; Mo94 1.48 1.59 12.19; Si118 2.35 0.98 14.46; C119 -0.13 1.94 13.71; H120 -0.27 1.13 14.43; H121 -0.10 2.89 14.23; C122 1.83 -0.73 15.10; C126 2.02 2.11 15.95; C130 4.87 2.11 15.06; N131 4.22 1.00 14.35; C132 4.82 -0.24 14.87"}}], "rates": {"about": "Rates are by transition-state theory, from each named method's energies on r²SCAN+rVV10's structures, with a value for each temperature. The spread is the range of the methods' logarithms. rev-vdW-DF2 and optB88-vdW are close kin, so their agreement shows little. Gases are ideal, with their translation, rigid rotation, symmetry number and spin. Calculated vibrations are r²SCAN+rVV10's harmonic ones, of the whole molecule and of the surface's light atoms that it engages. A small imaginary one counts as real, and any under 50 cm⁻¹ is raised to that. Estimated vibrations come from a rule of ours, which turns a gas's rigid motions into soft vibrations and is fitted to calculated ones, so their prefactors are only typical ones. On 919 calculated states, most of them outside that fit, it misses the free energy's thermal part by 12% on average (about 13-fold in a rate at 280 °C), and by far more with bulky ligands, so it's shifted to match a like calculated state where there is one. “At once” marks a constant over kT/h, about 10¹³ s⁻¹, where this theory fails and no spread is given. A reaction's rate is how fast an unreacted site is converted for good, if that were its only reaction. A product can fall back until its by-product leaves, or until a further step uses it up, which is assumed to take a second. Only the time that a site spends unreacted is counted, so a rate can exceed that step's. Tunnelling, other conformers and a weakly bound molecule's free gliding are left out, so the spread isn't the whole error. These are single steps on an ideal face, and not rates of growth.", "celsius": [150, 250, 350, 450], "reactions": [{"equation": "C₅H₁₄NSi* → CH₂* + C₄H₁₂NSi*", "note": "By r²SCAN+rVV10 at 150 °C its product mostly falls back, so its rate rests on the assumed further step, and would be higher if that is quicker, as when its parts move apart on the metal or one of them desorbs.", "vibrations": "calculated and estimated", "over_its_transition_state": {"log10_prefactor_per_second_at_250_C": 12.7, "arrhenius_activation_energy_eV_at_250_C": {"r²SCAN+rVV10": 1.64, "rev-vdW-DF2": 1.51, "optB88-vdW": 1.59}, "log10_rate_constant_per_second": {"r²SCAN+rVV10": [-6.8, -3.1, -0.5, 1.3], "rev-vdW-DF2": [-5.3, -1.9, 0.5, 2.2], "optB88-vdW": [-6.2, -2.6, -0.1, 1.7], "spread": [1.5, 1.2, 1.0, 0.9]}}, "log10_reverse_rate_constant_per_second": {"r²SCAN+rVV10": [7.5, 8.6, 9.4, 10.0], "rev-vdW-DF2": [8.3, 9.3, 9.9, 10.4], "optB88-vdW": [8.1, 9.1, 9.8, 10.4], "spread": [0.8, 0.7, 0.5, 0.4]}, "log10_rate_of_first_reaching_its_product_per_site_per_second": {"r²SCAN+rVV10": [-6.8, -3.1, -0.5, 1.3], "rev-vdW-DF2": [-5.3, -1.9, 0.5, 2.2], "optB88-vdW": [-6.2, -2.6, -0.1, 1.7], "spread": [1.5, 1.2, 1.0, 0.9]}, "log10_rate_per_site_per_second": {"r²SCAN+rVV10": [-14.3, -11.7, -10.0, -8.7], "rev-vdW-DF2": [-13.6, -11.1, -9.5, -8.3], "optB88-vdW": [-14.3, -11.7, -10.0, -8.7], "spread": [0.7, 0.6, 0.5, 0.4]}}]}, "notes_on_the_results": {"doubts": ["In r²SCAN+rVV10 this slab is slightly lower with weak magnetic moments, which may be an artefact of the functional.", "In C₅H₁₄NSi* → CH₂* + C₄H₁₂NSi* nothing was followed to the gas. Its products lie where the path ended, which may be far above their lowest places. So the molecule may decompose nearly as fast as it crosses that top."]}, "run_times": ["r²SCAN+rVV10 relaxation, with the learned potential PET-MAD choosing the steps, 2 runs (138 atoms): 1,104 to 2,216 s each on 16 vCPUs (AMD EPYC, Intel Xeon).", "r²SCAN+rVV10 single point, with a search for lower electronic states, 5 runs (138 atoms): 814 to 1,694 s each on 16 vCPUs (AMD EPYC, Intel Xeon).", "search for the step's paths with the learned potential PET-MAD and D3(BJ) (138 atoms): 6,669 s on 32 vCPUs (AMD EPYC).", "r²SCAN+rVV10 search for saddles and their ends in the DFT code, with the learned potential PET-MAD choosing the steps (138 atoms): 6,374 s on 16 vCPUs (Intel Xeon).", "rev-vdW-DF2 single point, with a search for lower electronic states (138 atoms): 280 s on 16 vCPUs (AMD EPYC).", "optB88-vdW single point, with a search for lower electronic states (138 atoms): 243 s on 16 vCPUs (AMD EPYC).", "RPBE single point, with a search for lower electronic states (138 atoms): 335 s on 16 vCPUs (AMD EPYC).", "rev-vdW-DF2 single points on 2 structures in the DFT code, with a search for lower electronic states (138 atoms): 1,123 s on 16 vCPUs (Intel Xeon).", "optB88-vdW single points on 2 structures in the DFT code, with a search for lower electronic states (138 atoms): 1,121 s on 16 vCPUs (Intel Xeon).", "RPBE single points on 2 structures in the DFT code, with a search for lower electronic states (138 atoms): 845 s on 16 vCPUs (AMD EPYC).", "r²SCAN+rVV10 force constants by finite differences in the DFT code, 2 runs (138 atoms): 4,159 to 5,086 s each on 16 vCPUs (AMD EPYC)."]}